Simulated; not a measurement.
{"formula": "LuInF6", "space_group": "Fm-3m", "property": "relaxed structure and formation energy", "method": {"name": "r²SCAN", "program": "dft", "known_error": "On oxides and halides in our tests, it missed measured formation enthalpies by 0.07 eV per atom and volumes by 1% on average. Its competing phases and elements may have used any of our builds. Put on one zero, their energies agreed within 0.13 meV per atom in nine of ten, but about one magnetic run in fifty ended in another state."}, "notes": ["A learned potential took the relaxation's first steps, and DFT finished it. No distortion of lower symmetry was looked for, except any that an order of spins or orbitals brings, so the crystal may be unstable against one.", "The hull is built from a list of measured and predicted phases of these elements, in the same method. Most of those were relaxed by a learned potential and then loosely by DFT, which in a few left the potential's cell as it was.", "The formation energy is relative to hcp Lu (ferromagnetic in r²SCAN, unlike the real metal; the moments lower that metal by about 25 meV per Lu atom), tetragonal In and F₂ molecules.", "Our list of phases has no other structure of this formula, so none was compared.", "The gap of a halide in r²SCAN is typically 25 to 35% too narrow, by our tests."], "structure": {"cell": {"a": 8.401}, "sites": [["Lu", "4a", 0, 0, 0], ["In", "4b", 0.5, 0.5, 0.5], ["F", "24e", 0.2533, 0, 0]], "relaxed_in": "r²SCAN", "before_relaxation": {"source": "a calculated one, made by putting other elements into a structure from the Materials Project or the Crystallography Open Database and relaxing it with the learned potential PET-OMat", "space_group": "Fm-3m", "cell": {"a": 8.438}, "sites": [["Lu", "4a", 0, 0, 0], ["In", "4b", 0.5, 0.5, 0.5], ["F", "24e", 0.2511, 0, 0]]}}, "values": {"formation_energy_eV_per_atom": -3.558, "energy_above_hull_meV_per_atom": 41, "cohesive_energy_eV_per_atom": 5.06, "band_gap_eV": 5.73, "gap_is_direct": false, "least_direct_gap_eV": 5.84, "density_g_per_cm3": 4.52, "volume_Å3_per_atom": 18.53, "magnetic_order": "none", "dimensions_of_bonding": 3, "is_polar": false, "nearest_neighbours_Å": {"In–F": 2.07, "Lu–F": 2.13}, "neighbours": {"Lu": "6 F at 2.13 Å [LuF₆ octahedron]", "In": "6 F at 2.07 Å [InF₆ octahedron]", "F": "1 In at 2.07 Å and 1 Lu at 2.13 Å"}, "lowest_mixture_of_other_formulas": [{"formula": "InF3", "space_group": "R-3c", "share_of_atoms": 0.5, "formation_energy_eV_per_atom": -2.804, "structure_is_from": "the Materials Project"}, {"formula": "LuF3", "space_group": "Pnma", "share_of_atoms": 0.5, "formation_energy_eV_per_atom": -4.392, "structure_is_by_analogy": true}], "energy_above_that_mixture_meV_per_atom": 41}, "notes_on_the_results": {"notes": ["Through its 6 F, Lu shares corners with 6 In. Through its 6 F, In shares corners with 6 Lu.", "The relaxed crystal is itself among the listed phases, one from Alexandria.", "No moments survive from a start with parallel spins.", "The band gap is indirect, from L to Γ. The least direct gap lies at Γ."]}, "run_times": {"relaxation_and_ground_state": ["r²SCAN single point, 2 runs (8 atoms): 7 s (4×4×4 k-mesh, spin-polarised) and 8 s (7×7×7 k-mesh) on 4 vCPUs (Intel Xeon).", "r²SCAN relaxation (8 atoms, 4×4×4 k-mesh, 5 steps): 5 s on 4 vCPUs (Intel Xeon 6975P-C).", "r²SCAN single point with band energies, 2 runs (8 atoms, 4×4×4 k-mesh): 4 s (bands at 33 k-points) and 6 s (bands at 16 k-points) on 4 vCPUs.", "Together these used 2.0 vCPU-minutes."]}}